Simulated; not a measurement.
{"formula": "NaLaRhH5", "space_group": "P4/nmm", "property": "relaxed structure and formation energy", "method": {"name": "r²SCAN", "program": "dft", "known_error": "On compounds other than oxides and halides in our tests, it missed measured formation enthalpies by 0.06 eV per atom and volumes by 1.6% on average. Its competing phases and elements may have used any of our builds. Put on one zero, their energies agreed within 0.13 meV per atom in nine of ten, but about one magnetic run in fifty ended in another state."}, "notes": ["A learned potential took the relaxation's first steps, and DFT finished it. No distortion of lower symmetry was looked for, except any that an order of spins or orbitals brings, so the crystal may be unstable against one.", "The hull is built from a list of measured and predicted phases of these elements, in the same method. Most of those were relaxed by a learned potential and then loosely by DFT, which in a few left the potential's cell as it was.", "In our tests the cohesive energies of 22 transition metals missed by 0.4 eV per atom on average, and a compound carries its elements' errors in proportion.", "The formation energy leaves out zero-point energy, which matters with so much hydrogen.", "A label such as H1 counts that element's sites, in the structure's order.", "The formation energy is relative to bcc Na, double hcp La, fcc Rh and H₂ molecules.", "Our list of phases has no other structure of this formula, so none was compared."], "caution": "Some of these results are doubtful; see the notes after them.", "structure": {"origin_choice": 2, "cell": {"a": 5.197, "c": 7.561}, "sites": [["Na", "2a", 0.75, 0.25, 0], ["La", "2b", 0.75, 0.25, 0.5], ["Rh", "2c", 0.25, 0.25, 0.2648], ["H", "2c", 0.25, 0.25, 0.0427], ["H", "8j", 0.0231, 0.0231, 0.2615]], "relaxed_in": "r²SCAN", "before_relaxation": {"source": "a calculated one, made by putting other elements into a structure from the Materials Project or the Crystallography Open Database and relaxing it with the learned potential PET-OMat", "space_group": "P4/nmm", "origin_choice": 2, "cell": {"a": 5.156, "c": 7.662}, "sites": [["Na", "2a", 0.75, 0.25, 0], ["La", "2b", 0.75, 0.25, 0.5], ["Rh", "2c", 0.25, 0.25, 0.2621], ["H", "2c", 0.25, 0.25, 0.042], ["H", "8j", 0.0194, 0.0194, 0.259]]}}, "values": {"formation_energy_eV_per_atom": -0.505, "energy_above_hull_meV_per_atom": 56, "cohesive_energy_eV_per_atom": 3.27, "band_gap_eV": 0.37, "gap_is_direct": false, "least_direct_gap_eV": 0.46, "density_g_per_cm3": 4.39, "volume_Å3_per_atom": 12.76, "magnetic_order": "none", "dimensions_of_bonding": 3, "is_polar": false, "nearest_neighbours_Å": {"Rh–H": 1.67, "La–H": 2.58, "Na–H": 2.62}, "neighbours": {"Na": "12 H (4 at 2.62 and 8 at 2.70 Å) [NaH₁₂ cuboctahedron]", "La": "8 H at 2.58 Å, 4 Rh at 3.15 Å and 4 La at 3.67 Å [distorted LaH₈ cube]", "Rh": "5 H (4 at 1.67 and 1 at 1.68 Å) and 4 La at 3.15 Å [RhH₅ square pyramid]", "H1": "1 Rh at 1.68 Å and 4 Na at 2.62 Å", "H2": "1 Rh at 1.67 Å, 2 La at 2.58 Å and 2 Na at 2.70 Å"}, "shortest_distances_of_other_pairs_Å": {"Na–Rh": 3.28, "Na–Na": 3.67, "Na–La": 3.78}, "lowest_mixture_of_other_formulas": [{"formula": "NaLaRh2H6", "space_group": "Fm-3m", "share_of_atoms": 0.465, "formation_energy_eV_per_atom": -0.55, "structure_is_from": "our own calculations"}, {"formula": "La2H5", "space_group": "I4_1/amd", "share_of_atoms": 0.265, "formation_energy_eV_per_atom": -0.716, "structure_is_from": "the Materials Project"}, {"formula": "Na3RhH6", "space_group": "Pnma", "share_of_atoms": 0.262, "formation_energy_eV_per_atom": -0.415, "structure_is_from": "the Materials Project"}, {"formula": "LaRh2", "space_group": "Fd-3m", "share_of_atoms": 0.009, "formation_energy_eV_per_atom": -0.731, "structure_is_from": "the Materials Project"}], "energy_above_that_mixture_meV_per_atom": 56}, "notes_on_the_results": {"notes": ["With a gap as narrow as this crystal's, r²SCAN can put the wrong valley lowest, as it does in Ge.", "Through its 12 H, Na shares faces with 4 Na, 2 La and 4 Rh, and corners with 4 Na and 8 La. Through its 8 H, La shares faces with 2 Na, edges with 4 La and 4 Rh, and corners with 8 Na. Through its 5 H, Rh shares faces with 4 Na, and edges with 4 La.", "No moments survive from a start with parallel spins.", "The band gap is indirect, from A to Γ. The least direct gap lies at A.", "In r²SCAN, a gap as narrow as this crystal's is often half the real one, or less."]}, "run_times": {"relaxation_and_ground_state": ["r²SCAN single point, 3 runs (16 atoms): from 8 s (245 k-points) to 17 s (256 k-points) on 4 vCPUs (Intel Xeon), summing to 35 s.", "r²SCAN relaxation (16 atoms, 96 k-points, 7 steps): 22 s on 4 vCPUs (Intel Xeon).", "r²SCAN single point with band energies (16 atoms, 100 k-points, bands at 73 k-points): 8 s on 16 vCPUs (Intel Xeon).", "r²SCAN single point with band energies (16 atoms, 100 k-points, bands at 22 k-points): 14 s on 4 vCPUs (Intel Xeon).", "Together these used 6.9 vCPU-minutes."]}}